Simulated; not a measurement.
{"film": "amorphous In–Ga–Zn oxide (In:Ga:Zn = 1:3:6)", "defect": "one H in an oxygen vacancy", "method": "Plane-wave PAW DFT in VASP 6.6.1, with the potentials In_d, Ga_d_GW, Zn, O and H, at 450 eV, in a periodic amorphous cell of about 72 metal atoms, made self-consistent at the one k-point (¼, ¼, ¼). Each run begins with a rough one in PBEsol, which in a charged cell gives a BRMIX warning, as it starts from neutral atoms. Every run is a single point at a structure that r²SCAN relaxed in our DFT code, in a cell that a learned potential had quenched. A defect's structure is a minimum from a search about one site. It needn't be the lowest there, nor its charge the stable one. The cell has one defect for about 100 O, and a uniform background cancels any charge. Its O are matched to the perfect film's by the least movement, which also names any vacant site, and a distance from the defect is from the nearest of that site and its H. r²SCAN and LAK are meta-GGAs, and HSE06 is a screened hybrid. A shift is a core electron's binding energy, as XPS sees it, less its element's mean in the perfect cell. An initial-state shift has no hole, and is that of the depth of r²SCAN's 1s level, for the metals too. A shift with the hole comes from the cost in total energy of taking an electron from one atom's O 1s, In 3d, Ga 2p or Zn 2p shell and out of the cell, while the valence electrons relax, without spin, and the atoms and the other core electrons are held. That cost less the 1s level's depth is set against its mean over eight O, or two atoms of that metal, drawn at random from the perfect cell, and the difference is added to the initial-state shift. A defect's cell is aligned with the perfect one on the levels of the half of the atoms that lie furthest from the defect. The atoms described are any hydroxyl's O, the nearest metal to any H on metal and, where electrons are trapped, the nearby metal or pair of metals whose spheres gain most s electrons in r²SCAN. Beside an H, those must also match the metals that hold the electrons in our DFT code. If that leaves no O or no metal, the most changed one is added, which is that within 4 Å whose 1s level the defect moves most, up or down. In, Ga and Zn count as bonded to O within 2.65, 2.35 and 2.5 Å, and to H within 2.45, 2.2 and 2.25, and H to O within 1.3.", "film's_making": "The film is modelled by 8 cubic, periodic and stoichiometric cells of 154 atoms, with no surface and no hydrogen of their own. A learned potential cooled each from a melt, at 10 K/ps from 1,900 to 700 K, at no pressure. r²SCAN relaxed the cells to zero pressure, though a cube keeps a shear stress of about 1 GPa, and aged them: it put a vacancy (neutral, and +2) or a proton at each O, or a hydride beside each metal atom, relaxed, undid that and relaxed again, and kept any form that was over 0.04 eV lower with no O–O or metal–metal bond. A wider search can still find lower ones. A sputtered or ALD film isn't made so, and its structure may differ.", "known_errors": "An initial-state shift can have the wrong sign beside a defect: in our first 450 or so defects, r²SCAN's hole added 0.4 to 1.0 eV at a hydroxyl, and took 0.3 to 1.0 eV from a metal with trapped electrons, 0.2 ± 0.1 from a hydride's metal and 0.1 ± 0.2 from an O beside a vacancy. Beside a charged defect that was alone, with no free carriers, the shifts would be roughly 0.2 eV higher for each positive charge and lower for each negative one, which can be 100% of them, and that isn't added. The few drawn atoms leave the zero of the shifts with a hole unsure by about 0.04 eV, or 8% of a shift of 0.5 eV. In five defects' cells, a cutoff of 600 eV or four k-points moved r²SCAN's shifts by at most 0.01 eV, or 2% of their mean size. Between gases, such shifts were within about 5% of those of PySCF with all electrons, though each metal had only two or three gases. No larger cell was tried, and no second code has repeated a film.", "lab_check": "Against hydroxyls' measured O 1s shifts in eight crystalline hydroxides and oxyhydroxides, r²SCAN's were 14% (0.16 eV) off on average, mostly too small, which passes our bar of 25%. LAK's and HSE06's were 12% off. In amorphous InGaZnO₄, ZnGa₂O₄ and ZnAl₂O₄, seven separations of O 1s from a metal's line, less the same in that metal's own oxide, were 92% (0.23 eV) off in r²SCAN, which misses that bar, though the sources themselves scatter by 0.1 to 0.3 eV. The shifts of metal–metal bonds in GaSe and InSe had the right sign and were 33% too small, but are too few for a test. No shift at a vacancy or a hydride was checked.", "series": "XPS shifts: single H atoms in oxygen vacancies in amorphous In–Ga–Zn oxide (In:Ga:Zn = 1:3:6)", "cell": {"name": "cell 5, site 100", "atoms_with_no_defect": "In7 Ga21 Zn42 O84", "side_Å": 12.36, "film's_density_g/cm³": 5.44}, "charge": "+1", "hydrogen_is": "H on metal", "metals_about_the_vacant_site_in_the_perfect_film": "GaZn3", "atoms_within_4_Å_of_the_defect_or_described_below,_by_their_numbers_in_this_cell,_xyz_in_Å": "the vacant site: -0.02 0.34 -0.84; H 153: 0.00 0.00 0.00; Zn 32: -0.09 -1.26 -1.05; Zn 57: 1.24 -0.55 1.11; Ga 27: 1.38 1.05 -2.47; O 80: 0.78 2.45 -1.37; O 78: 1.73 -0.75 -1.94; Zn 49: -1.22 1.28 1.99; O 95: 2.36 1.08 0.67; O 130: -2.24 -0.48 1.43; O 84: 0.43 0.25 2.76; O 90: -1.03 -1.57 -2.66; O 124: -0.89 -2.74 -0.03; Ga 16: 1.52 2.69 0.31; O 140: 1.62 -2.47 1.06; O 139: 0.41 0.98 -3.99; Ga 21: -1.78 -2.26 1.54; O 136: -1.96 2.56 -2.38; O 116: 0.09 3.08 1.52; Ga 18: -0.61 3.64 -1.88; Zn 34: -2.84 -0.86 -2.57; Zn 59: -3.18 2.08 -1.00; O 113: -2.58 2.41 0.88; O 127: -3.77 0.07 -1.11; O 149: 3.22 1.33 -2.58; Ga 19: 0.50 -3.85 0.57; Ga 10: -3.90 -0.26 0.74; In 5: 3.83 -0.43 -1.54; O 88: -0.79 -2.43 3.07", "atoms": [{"line": "O 1s of atom 136", "is": "the most changed O within 4 Å", "neighbours_(and_how_many_O_each_metal_has)": "Ga at 1.80 Å (4 O), Zn at 1.90 Å (4 O), Zn at 1.97 Å (5 O)", "from_the_defect_Å": 3.32, "in_the_perfect_film": "Ga at 1.81 Å (4 O), Zn at 1.94 Å (4 O), Zn at 2.10 Å (5 O), Zn at 2.36 Å (5 O)", "moved_from_there_Å": 0.18, "initial-state_shift_in_r²SCAN_eV": -0.2, "of_which_the_change_from_the_perfect_film_eV": -0.55, "shift_with_the_hole_eV": {"r²SCAN": -0.06, "LAK": -0.04, "HSE06": -0.08}}, {"line": "Zn 2p of atom 32", "is": "the nearest metal to an H on metal", "neighbours": "O at 1.88, 1.97 and 2.10 Å; H at 1.64 Å; nearest metal Zn at 2.64 Å", "from_the_defect_Å": 1.61, "in_the_perfect_film": "O at 1.92, 1.94, 1.97 and 2.04 Å; nearest metal Zn at 2.68 Å", "moved_from_there_Å": 0.56, "initial-state_shift_in_r²SCAN_eV": 0.67, "of_which_the_change_from_the_perfect_film_eV": 0.63, "shift_with_the_hole_eV": {"r²SCAN": 0.27, "LAK": 0.24, "HSE06": 0.25}}], "other_atoms_within_4_Å": {"columns": "the atom (and its neighbours), its distance from the defect in Å, its initial-state shift in r²SCAN, and the change in that from the perfect film, in eV", "rows": ["Zn 57 (3 O and 1 H, was 4 O) 1.75 0.78 0.08", "Ga 27 (4 O, was 5 O) 2.26 0.44 0.29", "O 80 (Ga3, was Ga3Zn) 2.32 0.88 0.01", "O 78 (InGaZn2) 2.34 0.67 0.51", "Zn 49 (5 O) 2.66 0.22 0.05", "O 95 (Ga2Zn) 2.68 0.50 -0.04", "O 130 (Ga2Zn) 2.70 0.19 -0.05", "O 84 (GaZn3) 2.80 0.34 -0.05", "O 90 (InZn3) 2.82 -0.27 0.32", "O 124 (Ga2Zn) 2.88 -0.17 -0.09", "Ga 16 (4 O) 3.04 0.36 -0.06", "O 140 (GaZn2) 3.14 -0.09 -0.14", "O 139 (Ga2Zn) 3.24 0.08 0.22", "Ga 21 (4 O) 3.27 -0.01 -0.06", "O 116 (Ga2Zn2) 3.44 0.42 -0.06", "Ga 18 (4 O) 3.51 -0.11 -0.30", "Zn 34 (4 O, was 5 O) 3.52 0.19 0.08", "Zn 59 (4 O) 3.61 0.13 -0.21", "O 113 (Zn4) 3.64 0.22 -0.05", "O 127 (GaZn3) 3.77 0.86 0.20", "O 149 (InGa2) 3.82 0.34 0.12", "Ga 19 (4 O) 3.93 -0.25 -0.16", "Ga 10 (4 O) 3.98 0.22 -0.04", "In 5 (5 O) 3.99 0.45 0.24", "O 88 (Ga2Zn) 4.00 -0.05 0.06"]}, "initial-state_shifts_in_r²SCAN_of_the_cell's_83_O": {"mean_change_from_the_perfect_film_of_the_15_within_4_Å_eV": 0.03, "greatest_eV": {"here": 0.88, "at_the_same_sites_in_the_perfect_film": 1.12}, "number_over_+0.8_eV": {"here": 4, "at_the_same_sites_in_the_perfect_film": 2}}, "rough_addition_to_the_shifts_beside_the_defect_if_it_were_alone,_with_no_background_or_free_carriers,_as_a_point_charge_in_the_film's_calculated_static_permittivity_eV": 0.23, "mean_seconds_for_one_hole_on_16_vCPUs,_with_the_last_two_starting_from_r²SCAN's_orbitals": {"the start in PBEsol": 178, "r²SCAN": 242, "LAK": 274, "HSE06": 2170}, "run_times": ["r²SCAN ground state, with core levels and field gradients, in VASP, 2 runs (154 atoms): 458 to 549 s each on 16 vCPUs (AMD EPYC, Intel Xeon).", "single points with a core hole in r²SCAN, then LAK, then HSE06, in VASP, 2 runs (154 atoms): 2,386 to 3,345 s each on 16 vCPUs (AMD EPYC).", "LAK ground state, with core levels and field gradients, in VASP (154 atoms): 650 s on 16 vCPUs (AMD EPYC).", "HSE06 ground state, with core levels and field gradients, in VASP (154 atoms): 2,757 s on 16 vCPUs (Intel Xeon)."]}